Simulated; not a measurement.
{"formula": "CsMo3O8", "space_group": "P-3m1", "property": "magnetic ground state among collinear orders", "method": {"name": "r²SCAN+U (U = 2.7 eV on Mo)", "program": "dft", "known_error": "On oxides and halides with a U in our tests, it told rightly whether a magnet has a net moment or is an antiferromagnet in 158 of 184, missed measured ordered moments by 0.3 μB on average, and gave an order to 10 of 11 that really have none. Its competing phases and elements may have used any of our builds. Put on one zero, their energies agreed within 0.13 meV per atom in nine of ten, but about one magnetic run in fifty ended in another state."}, "notes": ["The moments are spins alone, and a site's is that within a sphere whose radius is about 0.4 of its atom's shortest bond. That holds only a third to three quarters of a 4d or 5d ion's spin.", "A label such as Mo1 counts that element's sites, in the structure's order.", "The gap in r²SCAN+U may be too narrow, but a U on Mo or W can also open a gap in a crystal that is really a metal."], "caution": "Some of these results are doubtful; see the notes after them.", "structure": {"cell": {"a": 5.842, "c": 8.045}, "sites": [["Cs", "1a", 0, 0, 0], ["Mo", "1b", 0, 0, 0.5], ["Mo", "2d", "1/3", "2/3", 0.2777], ["O", "2d", "1/3", "2/3", 0.0633], ["O", "6i", 0.1662, 0.8338, 0.3472]], "relaxed_in": "r²SCAN+U (U = 2.7 eV on Mo)", "starting_structure": "a calculated one from the Open Quantum Materials Database"}, "values": {"magnetic_order": "antiferromagnetic", "kind_of_order_is_decided_in_this_method": true, "net_moment_μB_per_formula_unit": 0.0, "site_moments_μB": {"Mo1": [1.65, -1.65]}, "list_of_orders": [{"order": "the ground state's order (spins opposed in 2/3 of the Mo1–Mo1 pairs at 5.84 Å and all at 8.05 Å)", "energy_meV_per_magnetic_atom": -9.4}, {"order": "spins opposed in 2/3 of the Mo1–Mo1 pairs at 5.84 Å and none at 8.05 Å", "energy_meV_per_magnetic_atom": -9.3}, {"order": "spins opposed in none of the Mo1–Mo1 pairs at 5.84 Å and all at 8.05 Å", "energy_meV_per_magnetic_atom": 0.0}, {"order": "parallel spins", "energy_meV_per_magnetic_atom": 0}]}, "ground_state": {"method": "r²SCAN+U", "program": "dft", "energy_above_hull_meV_per_atom": 0}, "notes_on_the_results": {"notes": ["By their coarse meshes of k-points, the list's energies can be several meV off.", "Spins are opposed in 2/3 of the Mo1–Mo1 pairs at 5.84 Å and in all at 8.05 Å. The spins form alternating (011) layers, 4.3 Å apart.", "This is the lowest state found from five collinear starts. The list's distances and energies, per magnetic atom, are from rougher runs with fewer k-points, on the structure relaxed from parallel spins. With the two compared states relaxed and with the full k-points, this state lies 9.8 meV per magnetic atom below parallel spins. The list leaves out the state without moments, which lies at +2322. The atoms that count as magnetic here are 1/3 of the Mo.", "By our own fit to the orders' energies, the Mo1–Mo1 pairs at 5.84 Å favour opposed spins, yet this order has 1/3 of them parallel. So a non-collinear order, which this search leaves out, is likely to be lower."]}}